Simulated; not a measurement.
{"formula": "HfZr4Cu", "space_group": "P4/mmm", "property": "electric field gradients and quadrupole couplings", "method": {"name": "r²SCAN", "program": "dft", "known_error": "In our tests on 74 crystals, 83 quadrupole couplings of various elements lay typically 10% from the measured ones, and within 25% four times in five, though small ones can be far off."}, "notes": ["The gradients are for atoms at rest. Vzz is the tensor's principal value of largest size. A coupling is the size of eQVzz/h, for the isotope's tabulated quadrupole moment Q (Stone, IAEA, INDC(NDS)-0833, 2021). A site's number counts its element's sites in the structure's order.", "Spin–orbit coupling is left out, which can move the gradients at and beside Hf. In our tests it moved some heavy elements' by next to nothing, and Bi's in Bi₂Se₃ by over half."], "caution": "Some of these results are doubtful; see the notes after them.", "values": {"sites": {"Hf": {"Vzz_1e21_V_per_m2": 5.91, "asymmetry": 0.0, "isotope": "177Hf", "quadrupole_coupling_size_MHz": 482, "highest_NQR_line_MHz": 103}, "Zr1": {"Vzz_1e21_V_per_m2": -0.21, "asymmetry": 0.0, "isotope": "91Zr", "quadrupole_coupling_size_MHz": 0.911, "highest_NQR_line_MHz": 0.273}, "Zr2": {"Vzz_1e21_V_per_m2": -2.84, "asymmetry": 0.0, "isotope": "91Zr", "quadrupole_coupling_size_MHz": 12.1, "highest_NQR_line_MHz": 3.63}, "Cu": {"Vzz_1e21_V_per_m2": -2.87, "asymmetry": 0.0, "Vzz_axis": "along c", "isotope": "63Cu", "quadrupole_coupling_size_MHz": 15.3, "highest_NQR_line_MHz": 7.64}}}, "structure": {"cell": {"a": 3.194, "c": 12.43}, "sites": [["Hf", "1a", 0, 0, 0], ["Zr", "2g", 0, 0, 0.361], ["Zr", "2h", 0.5, 0.5, 0.1805], ["Cu", "1d", 0.5, 0.5, 0.5]], "relaxed_in": "r²SCAN", "starting_structure": "a calculated one from the Alexandria database"}, "ground_state": {"method": "r²SCAN", "program": "dft", "energy_above_hull_meV_per_atom": 61, "magnetic_order": "none"}, "notes_on_the_results": {"notes": ["By Löwdin's projections, Cu's d orbitals hold 9.66 electrons, and dxy + dx²−y² − (dxz + dyz)/2 − dz² is −0.01, with z along the axis of Vzz. These counts move charge from anions to cations, so they compare only between sites with like neighbours, and to about 0.03 electron. A positive imbalance makes Vzz more positive, but uneven p orbitals, which aren't counted, often outweigh it.", "At Hf, Zr1 and Zr2, a coarser mesh of k-points may change the gradient by up to a quarter, or by 0.04 × 10²¹ V/m² where it is small."]}, "run_times": {"this_property": ["r²SCAN single point with electric field gradients (6 atoms, 3,240 k-points): 17 s on 16 vCPUs (AMD EPYC).", "r²SCAN single point with electric field gradients (6 atoms, 1,452 k-points): 23 s on 4 vCPUs (AMD EPYC).", "r²SCAN single point (6 atoms, 676 k-points): 17 s on 4 vCPUs (AMD EPYC).", "Together these used 7.2 vCPU-minutes."]}}